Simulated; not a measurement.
{"material": "Pm-3n W(110) on Pm-3m Ti₃AlN(110)", "family": "joints between two conductors", "design": {"substrate": "Ti3AlN", "film": "W Pm-3n", "fit": 1}, "method": "One abrupt interface between two stoichiometric slabs in vacuum, at 0 K, with the film strained to the substrate. Indices are on the axes of each space group's standard setting. Each crystal was relaxed beforehand in r²SCAN+rVV10 in VASP. The learned potential PET-MAD ranked its faces and endings, and with D3 chose the arrangement, and but for magnetic metals and some other magnets set the film's thinning and inner displacements and each slab's far face, which DFT holds as they are. r²SCAN+rVV10 in our DFT code (PAW, 480 eV, dipole correction) relaxed up to 6 Å on each side of the interface, and the same atoms of each slab alone, for up to three pairs of endings. The values are those of the pair with the highest work of separation less the cost of its two cuts, which is the potential's less what the bare slabs gain in DFT.", "check_against_measurements": {"summary": "The works were compared with published values for 30 pairs. The 6 pairs of solid elements, whose values rest on estimated surface energies, were 0.27 J/m² off (root mean square), but the 24 of a metal on a carbide, nitride or boride, mostly measured as liquid drops and then raised by 28% (the median by which the solid metals' calculated surface energies exceed their liquids' measured surface tensions), were 1.3 J/m² too high on average, and their differences hardly beat predicting none (1.15 against 1.26 J/m²). The work functions of 41 faces, nearly all of elements, were 0.31 eV off, and 0.11 eV too low on average. Works between other compounds, and the distance, are unchecked. About a fifth of the library was added after this comparison: most of its magnets, ordered alloys and semimetals, every crystal of over 24 atoms, and those with Pr, Nd or a noble gas.", "properties": {"work of separation": {"bar": "missed, with an error in a change of 1.18 J/m², against a bar of 0.45 and 1.44 for predicting no change", "least_change_taken_as_resolved": "1.45 J/m²"}, "contact potential": {"bar": "missed, with an error in a change of 0.41 eV, against a bar of 0.30 and 0.82 for predicting no change", "least_change_taken_as_resolved": "0.45 eV"}}}, "warnings": ["Nothing tests how far the two crystals would react in time, or whether this interface could be grown. Other faces, endings or oxygen contents can give very different values."], "caution": "Some of these results are doubtful; see the notes after them.", "substrate": {"formula": "Ti3AlN", "space_group": "Pm-3m", "lattice_lengths_A": [4.11, 4.11, 4.11], "face": "(110)", "cells_in_the_ending": 1, "outer_planes_before_relaxing": "Ti₂, TiAlN at 1.5 Å, Ti₂ at 2.9 Å", "on_the_relaxed_bare_face": "each element's outermost atom lies at a depth of 0.0 Å for Ti, 1.3 Å for Al and 1.3 Å for N", "bare_work_function_eV": 3.46}, "film": {"formula": "W", "space_group": "Pm-3n", "lattice_lengths_A": [5.037, 5.037, 5.037], "face": "(110)", "cells_in_the_ending": 1, "outer_planes_before_relaxing": "W₂, W₂ at 0.9 Å, W₂ at 1.8 Å, W₂ at 2.7 Å", "note": "The lattice lengths are the unstrained crystal's, and the bare levels the strained film's.", "bare_work_function_eV": 4.73}, "fit": "2 cells of W(110) on 3 of Ti₃AlN(110), with [1-10] along [1-11], in 71.7 Å² and 124 atoms; the film is strained by −0.1% and −0.1% in the plane and +0.2% along its normal", "values": {"work_of_separation_J_per_m2": 5.38, "shortest_distance_across_A": 2.56, "contact_potential_eV": 1.27}, "standard_errors": {}, "definitions": {"work_of_separation_J_per_m2": "The energy to part the interface into two relaxed slabs, with the film still strained.", "shortest_distance_across_A": "The shortest distance between an atom of the substrate and one of the film.", "contact_potential_eV": "The film's work function less the substrate's, on the bare faces that join."}, "search": ["the learned potential PET-MAD, with D3's dispersion, relaxed 56 placings of 6 pairs of endings, and has a work of separation of 5.73 J/m² for this one", "Ti₃AlN ends, before relaxing and in one cell of its face, in Ti₂, TiAlN at 1.5 Å, Ti₂ at 2.9 Å", "W ends, before relaxing and in one cell of its face, in W₂, W₂ at 0.9 Å, W₂ at 1.8 Å, W₂ at 2.7 Å"], "other_endings": ["in the same DFT with W ending in W, W₂ at 0.9 Å, W₂ at 1.8 Å, W₂ at 2.7 Å (the cut goes through a plane of W₂, and leaves it partly filled, with W), which ranks 0.22 J/m² behind: contact potential +0.67 eV and work of separation 5.35 J/m², with a bare work function of 4.13 eV for W and W–Ti nearest across (its joined cell's furthest atom, of Ti, moved 1.72 Å; less sure, for a rearranged joined cell)", "in the same DFT with Ti₃AlN ending in Ti, TiAlN at 1.5 Å, Ti₂ at 2.9 Å (the cut goes through a plane of Ti₂, and leaves it partly filled, with Ti), which ranks 0.52 J/m² behind: contact potential +1.77 eV and work of separation 4.80 J/m², with a bare work function of 2.96 eV for Ti₃AlN and W–N nearest across (its joined cell's furthest atom, of Ti, moved 3.21 Å; less sure, for a rearranged joined cell)"], "bonding": "shortest distance across 2.56 Å (W–Ti, the film's atom first); contacts within 1.17 times their covalent radii and 0.7 Å of both atoms' shortest: W–Ti 44.7 per nm² at 2.56–3.37 Å, W–Al 2.8 per nm² at 2.84 Å", "structure": {"cell_A": [[4.11, 5.812, 0.0], [-8.219, 5.812, 0.0], [0.0, 0.0, 38.4]], "symbols": "Ti Al N Ti Ti Ti Al N Ti Ti Ti Al N Ti Ti Ti Al N Ti Ti Ti Al N Ti Ti Ti Al N Ti Ti Ti Al N Ti Ti Ti Al N Ti Ti Ti Al N Ti Ti Ti Al N Ti Ti Ti Al N Ti Ti Ti Al N Ti Ti W W W W W W W W W W W W W W W W W W W W W W W W W W W W W W W W W W W W W W W W W W W W W W W W W W W W W W W W W W W W W W W W", "substrate_atoms": 60, "positions_from_the_learned_potential_A": [[-4.11, 8.72, 6.81], [-4.11, 5.82, 7.05], [-2.05, 8.72, 6.99], [-2.06, 7.22, 8.27], [-6.17, 4.41, 8.28], [-4.12, 5.81, 9.87], [-4.11, 8.72, 9.79], [-2.06, 5.82, 9.8], [-6.16, 4.36, 11.25], [-2.05, 7.26, 11.26], [-4.11, 8.71, 12.68], [-4.06, 5.83, 12.69], [-2.04, 8.67, 12.7], [-1.91, 7.35, 14.28], [-6.13, 4.36, 14.03], [-4.09, 5.89, 15.49], [-4.11, 8.72, 15.51], [-2.01, 5.98, 15.75], [-2.02, 10.12, 16.8], [-2.43, 7.21, 17.52], [-0.01, 2.91, 6.81], [-0.0, 0.0, 7.05], [-6.16, 8.72, 6.99], [-6.17, 7.22, 8.27], [2.05, 4.41, 8.28], [4.1, 5.81, 9.87], [-0.0, 2.91, 9.79], [-6.17, 5.82, 9.8], [2.05, 4.36, 11.25], [-6.16, 7.26, 11.26], [-0.03, 2.87, 12.67], [4.06, 5.79, 12.69], [2.04, 2.96, 12.7], [-6.19, 7.27, 14.03], [1.92, 4.28, 14.28], [-4.13, 11.55, 15.49], [-0.02, 2.96, 15.61], [-6.16, 5.81, 15.41], [2.43, 4.43, 17.51], [-6.19, 7.32, 16.8], [-0.01, 8.72, 6.81], [-0.0, 5.82, 7.05], [-2.05, 2.91, 6.99], [2.05, 7.22, 8.27], [-2.06, 4.41, 8.28], [-0.01, 5.81, 9.87], [-0.0, 8.72, 9.79], [2.05, 5.82, 9.8], [-2.06, 4.36, 11.25], [2.06, 7.26, 11.26], [-4.08, 2.94, 12.66], [-0.0, 5.81, 12.72], [-2.06, 2.91, 12.76], [1.94, 7.18, 14.19], [-1.93, 4.45, 14.19], [0.0, 5.82, 16.28], [0.03, 8.68, 15.61], [2.02, 5.65, 15.75], [-2.29, 4.35, 16.88], [-1.82, 1.47, 16.87], [-2.05, 7.27, 31.59], [-4.1, 8.72, 31.59], [-5.62, 4.42, 30.9], [-2.61, 4.31, 30.9], [0.02, 8.04, 30.11], [-4.13, 6.51, 30.12], [-2.55, 8.76, 29.13], [-1.56, 5.78, 29.13], [-4.11, 4.37, 28.25], [-6.16, 5.82, 28.26], [-3.6, 7.27, 27.37], [-0.51, 7.28, 27.37], [-2.06, 5.1, 26.48], [-2.06, 9.45, 26.48], [-4.63, 5.82, 25.59], [-3.6, 2.92, 25.59], [-2.05, 7.28, 24.69], [-4.11, 8.72, 24.69], [-5.65, 4.37, 23.8], [-2.57, 4.37, 23.8], [-0.0, 8.0, 22.91], [-4.11, 6.54, 22.92], [-2.57, 8.73, 22.02], [-1.55, 5.79, 22.01], [-4.13, 4.33, 21.15], [-6.16, 5.82, 21.15], [-3.59, 7.19, 20.28], [-0.56, 7.29, 20.22], [-1.97, 5.07, 19.34], [-2.22, 9.42, 19.35], [-4.65, 5.64, 18.53], [-3.68, 2.93, 18.45], [2.06, 4.36, 31.59], [0.01, 5.82, 31.59], [-1.51, 1.51, 30.9], [-6.72, 7.22, 30.9], [-4.09, 10.94, 30.11], [-0.02, 3.6, 30.12], [1.56, 5.86, 29.13], [-5.67, 8.69, 29.13], [0.0, 1.46, 28.25], [-2.05, 2.91, 28.26], [0.51, 4.36, 27.37], [-4.62, 10.18, 27.37], [-6.17, 8.0, 26.48], [2.05, 6.55, 26.48], [-0.52, 2.92, 25.59], [-7.71, 5.82, 25.59], [2.06, 4.37, 24.69], [-0.0, 5.82, 24.69], [-1.54, 1.46, 23.8], [-6.68, 7.27, 23.8], [-4.11, 10.92, 22.92], [0.0, 3.65, 22.91], [1.55, 5.85, 22.01], [-5.65, 8.73, 22.02], [0.02, 1.49, 21.15], [-2.05, 2.91, 21.08], [0.56, 4.35, 20.22], [-4.64, 10.27, 20.28], [-6.0, 8.03, 19.35], [1.97, 6.57, 19.33], [-0.42, 2.89, 18.45], [-7.68, 6.0, 18.53]], "relaxed_positions_A": [[-4.11, 8.72, 6.81], [-4.11, 5.82, 7.05], [-2.05, 8.72, 6.99], [-2.06, 7.22, 8.27], [-6.17, 4.41, 8.28], [-4.12, 5.81, 9.87], [-4.11, 8.72, 9.79], [-2.06, 5.82, 9.8], [-6.16, 4.36, 11.25], [-2.05, 7.26, 11.26], [-4.11, 8.72, 12.69], [-4.06, 5.82, 12.7], [-2.03, 8.67, 12.7], [-1.92, 7.32, 14.28], [-6.14, 4.37, 14.03], [-4.07, 5.89, 15.46], [-4.11, 8.72, 15.57], [-1.93, 5.98, 15.79], [-2.04, 10.16, 16.84], [-2.35, 7.25, 17.46], [-0.01, 2.91, 6.81], [-0.0, 0.0, 7.05], [-6.16, 8.72, 6.99], [-6.17, 7.22, 8.27], [2.05, 4.41, 8.28], [4.1, 5.81, 9.87], [-0.0, 2.91, 9.79], [-6.17, 5.82, 9.8], [2.05, 4.36, 11.25], [-6.16, 7.26, 11.26], [-0.03, 2.89, 12.71], [4.06, 5.8, 12.71], [2.04, 2.96, 12.7], [-6.18, 7.27, 14.04], [1.92, 4.32, 14.27], [-4.14, 11.55, 15.46], [-0.0, 2.94, 15.66], [-6.16, 5.82, 15.44], [2.35, 4.39, 17.46], [-6.18, 7.28, 16.85], [-0.01, 8.72, 6.81], [-0.0, 5.82, 7.05], [-2.05, 2.91, 6.99], [2.05, 7.22, 8.27], [-2.06, 4.41, 8.28], [-0.01, 5.81, 9.87], [-0.0, 8.72, 9.79], [2.05, 5.82, 9.8], [-2.06, 4.36, 11.25], [2.06, 7.26, 11.26], [-4.08, 2.93, 12.71], [0.0, 5.81, 12.69], [-2.05, 2.91, 12.78], [1.95, 7.16, 14.2], [-1.95, 4.47, 14.19], [0.0, 5.82, 17.21], [0.0, 8.69, 15.66], [1.93, 5.66, 15.79], [-2.3, 4.38, 16.89], [-1.81, 1.44, 16.89], [-2.04, 7.26, 31.64], [-4.1, 8.72, 31.63], [-5.61, 4.42, 30.95], [-2.6, 4.31, 30.95], [0.03, 8.03, 30.16], [-4.13, 6.51, 30.16], [-2.54, 8.76, 29.17], [-1.56, 5.78, 29.17], [-4.1, 4.36, 28.3], [-6.16, 5.81, 28.3], [-3.6, 7.26, 27.42], [-0.51, 7.27, 27.42], [-2.05, 5.09, 26.53], [-2.06, 9.45, 26.52], [-4.62, 5.82, 25.63], [-3.59, 2.91, 25.63], [-2.05, 7.27, 24.74], [-4.11, 8.72, 24.74], [-5.65, 4.36, 23.85], [-2.57, 4.36, 23.85], [-0.01, 7.99, 22.94], [-4.11, 6.53, 22.96], [-2.57, 8.73, 22.06], [-1.55, 5.8, 22.03], [-4.13, 4.33, 21.16], [-6.16, 5.82, 21.18], [-3.6, 7.22, 20.3], [-0.55, 7.24, 20.22], [-2.02, 5.07, 19.38], [-2.17, 9.43, 19.39], [-4.63, 5.68, 18.53], [-3.68, 2.9, 18.47], [2.07, 4.36, 31.64], [0.01, 5.81, 31.63], [-1.5, 1.51, 30.95], [-6.71, 7.21, 30.95], [-4.08, 10.94, 30.16], [-0.02, 3.6, 30.16], [1.57, 5.85, 29.17], [-5.67, 8.69, 29.17], [0.0, 1.46, 28.3], [-2.05, 2.91, 28.3], [0.51, 4.36, 27.42], [-4.62, 10.18, 27.42], [-6.16, 8.0, 26.53], [2.05, 6.54, 26.52], [-0.51, 2.91, 25.63], [-7.7, 5.82, 25.63], [2.06, 4.37, 24.74], [-0.0, 5.81, 24.74], [-1.54, 1.46, 23.85], [-6.68, 7.27, 23.85], [-4.11, 10.91, 22.96], [0.01, 3.65, 22.94], [1.55, 5.84, 22.03], [-5.65, 8.72, 22.06], [0.02, 1.49, 21.16], [-2.05, 2.91, 21.15], [0.55, 4.39, 20.22], [-4.62, 10.23, 20.3], [-6.05, 8.02, 19.39], [2.02, 6.56, 19.38], [-0.43, 2.92, 18.47], [-7.7, 5.95, 18.53]], "largest_force_eV_per_A": 0.014}, "notes_on_the_results": {"warnings": ["The joined cell has rearranged, moving an atom of Ti in Ti₃AlN by 1.6 Å, and another search could end elsewhere."]}, "run_times": ["structure search with the learned potential PET-MAD and D3 (124 atoms): 510 s on 16 vCPUs (AMD EPYC).", "r²SCAN+rVV10 relaxation of a slab in our DFT code, 7 runs (60 to 124 atoms): 65 to 813 s each on 16 vCPUs (AMD EPYC, Intel Xeon).", "r²SCAN+rVV10 single point of a slab in our DFT code, 3 runs (124 atoms): 210 to 308 s each on 60 vCPUs (AMD EPYC, Intel Xeon).", "r²SCAN+rVV10 single point of a slab in our DFT code, 4 runs (60 to 64 atoms): 65 to 148 s each on 16 vCPUs (AMD EPYC, Intel Xeon)."]}